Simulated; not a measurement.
{"formula": "ZnSiAsP", "space_group": "I2_12_12_1", "property": "quasiparticle band gap", "method": {"name": "G₀W₀ from r²SCAN, without phonons or spin–orbit coupling, but for the values that name the coupling", "program": "dft", "known_error": "In our tests on 44 semiconductors without heavy atoms, none an oxide, G₀W₀ from r²SCAN missed the measured band gap by 0.15 eV on average, and was more often too wide."}, "notes": ["For the gap with spin–orbit coupling, each band edge is moved as the coupling moves it in r²SCAN.", "The DFT code gives the quasiparticle levels, and our own scripts extrapolate them in plane waves and k-points and interpolate them onto a denser mesh of k-points.", "Coordinates of k are in the reciprocal axes of the conventional cell."], "caution": "Some of these results are doubtful; see the notes after them.", "values": {"band_gap_eV": 1.96, "gap_type": "indirect, but nearly direct", "valence_top_at": "Γ", "conduction_bottom_at": "near k = (0.08, 0, 1)", "least_direct_gap_eV": 2.01, "least_direct_gap_at": "Γ", "numerical_error_eV": 0.06, "quasiparticle_weight_at_valence_top": 0.78, "quasiparticle_weight_at_conduction_bottom": 0.8, "gap_between_the_same_states_in_r²SCAN_eV": 1.41, "gap_between_the_same_states_with_bare_exchange_eV": 6.6, "band_gap_with_spin_orbit_eV": 1.92, "least_direct_gap_with_spin_orbit_eV": 1.98}, "structure": {"cell": {"a": 5.471, "b": 5.509, "c": 10.694}, "sites": [["Zn", "4c", 0, 0.25, 0.1175], ["Si", "4c", 0, 0.25, 0.6213], ["As", "4a", 0.26, 0, 0.25], ["P", "4b", 0.25, 0.5197, 0]], "relaxed_in": "r²SCAN", "starting_structure": "a calculated one from the Materials Project"}, "ground_state": {"method": "r²SCAN", "program": "dft", "energy_above_hull_meV_per_atom": 8, "band_gap_eV": 1.41, "magnetic_order": "none"}, "notes_on_the_results": {"notes": ["Those differ slightly, which adds to the error of any difference between the runs, and can by itself fail a check.", "On 108 k-points, with the screening and the empty bands cut off at 100 eV, G₀W₀'s gap is an unconverged 1.80 eV. Extrapolating the mesh, from 32 and 108 points, changes that by 0.00 eV. Extrapolating the basis, by runs with harder PAW files and cutoffs of up to 260 eV on a coarser mesh, and by a remainder that is fitted to higher cutoffs in small cells, changes it by +0.15 eV. An edge lies between the mesh's points, where the correction is interpolated. The numerical error is about ±0.06 eV, mostly from the basis."]}, "run_times": {"this_property": ["G₀W₀@r²SCAN quasiparticle energies with their ground state, 2 runs (8 atoms, 402 bands, 100 eV screening cutoff): 8 s (4 k-points) and 30 s (32 k-points) on 4 vCPUs (AMD EPYC).", "G₀W₀@r²SCAN quasiparticle energies with their ground state (8 atoms, 108 k-points, 402 bands, 100 eV screening cutoff): 40 s on 16 vCPUs (AMD EPYC).", "G₀W₀@r²SCAN quasiparticle energies with their ground state, 3 runs (8 atoms, 4 k-points): from 40 s (438 bands, 105 eV screening cutoff) to 11 min (1,578 bands, 260 eV screening cutoff) on 4 vCPUs (AMD EPYC), summing to 13 min.", "r²SCAN single point with band energies, 2 runs (8 atoms, 72 k-points): 8 s (bands at 3 k-points) and 10 s (bands at 29 k-points) on 4 vCPUs (AMD EPYC).", "r²SCAN+SOC single point with band energies (8 atoms, 72 k-points, with a search for the band edges over many further k-points): 11 s on 16 vCPUs (AMD EPYC).", "Together these used 70 vCPU-minutes."]}}